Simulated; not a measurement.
{"formula": "Bi7Nb3O18", "space_group": "P1", "property": "point defect", "of": {"defect": "O vacancy", "site": ["O", "1a", 0.3125, 0.4678, 0.9316]}, "method": {"name": "HSE06 supercell at one k-point, with the atoms held where r²SCAN left them after a search in PBEsol, and corrected for its size", "program": "VASP 6.6.1, with our DFT code for the band gap and the permittivities, and pydefect 0.10.1 for the correction", "known_error": "Seven anion vacancies' levels were 0.5 eV from measured ones on average."}, "notes": ["VASP then ran HSE06 on four of the defect's structures and on the perfect cell, with the atoms held. Those are the states that were stable in r²SCAN or might become so, and the hybrid hasn't tested any other charge. The valence-band top is the perfect cell's highest level, moved by r²SCAN's step from its k-point to the true top, and the gap of 3.3 eV is HSE06's by our DFT code. These values leave out spin–orbit coupling, which hardly changes the ground state's gap.", "In such a compound of Bi and Nb, HSE06's gap may be too wide as well as too narrow, and the levels' depths err with it."], "caution": "Some of these results are doubtful; see the notes after them.", "values": {"host_band_gap_eV": 3.25, "stable_charges": [2, 0], "further_charges_may_be_stable": true, "transition_levels": [{"charges": "+2/0", "above_valence_band_eV": 2.59, "below_conduction_band_eV": 0.67}]}, "structure": {"cell": {"a": 6.668, "b": 7.623, "c": 16.656, "alpha": 103.24, "beta": 94.14, "gamma": 89.88}, "sites": [["Bi", "1a", 0, 0, 0], ["Bi", "1a", 0.0015, 0.4763, 0.9748], ["Bi", "1a", 0.1232, 0.5371, 0.6171], ["Bi", "1a", 0.1406, 0.034, 0.585], ["Bi", "1a", 0.2925, 0.9032, 0.7952], ["Bi", "1a", 0.3558, 0.3866, 0.7932], ["Bi", "1a", 0.4653, 0.7543, 0.0148], ["Bi", "1a", 0.4717, 0.2506, 0.0156], ["Bi", "1a", 0.6207, 0.8027, 0.6151], ["Bi", "1a", 0.6341, 0.2884, 0.5858], ["Bi", "1a", 0.6558, 0.0942, 0.1995], ["Bi", "1a", 0.7116, 0.5876, 0.1878], ["Bi", "1a", 0.9094, 0.7052, 0.4107], ["Bi", "1a", 0.9807, 0.2176, 0.4032], ["Nb", "1a", 0.1827, 0.8373, 0.1869], ["Nb", "1a", 0.1871, 0.3336, 0.1899], ["Nb", "1a", 0.4289, 0.4612, 0.4153], ["Nb", "1a", 0.4283, 0.9552, 0.409], ["Nb", "1a", 0.828, 0.6408, 0.7931], ["Nb", "1a", 0.832, 0.1337, 0.7889], ["O", "1a", 0.1171, 0.5028, 0.4337], ["O", "1a", 0.1224, 0.9274, 0.4429], ["O", "1a", 0.1278, 0.5774, 0.7581], ["O", "1a", 0.1327, 0.1736, 0.7752], ["O", "1a", 0.1322, 0.5953, 0.1989], ["O", "1a", 0.1592, 0.312, 0.0578], ["O", "1a", 0.1628, 0.7367, 0.0595], ["O", "1a", 0.2405, 0.0745, 0.1568], ["O", "1a", 0.2865, 0.8257, 0.6622], ["O", "1a", 0.3016, 0.9282, 0.2965], ["O", "1a", 0.3054, 0.9779, 0.9635], ["O", "1a", 0.3088, 0.3613, 0.2959], ["O", "1a", 0.3125, 0.4678, 0.9316], ["O", "1a", 0.3326, 0.3179, 0.644], ["O", "1a", 0.3511, 0.217, 0.4355], ["O", "1a", 0.4593, 0.9723, 0.5348], ["O", "1a", 0.4656, 0.6941, 0.39], ["O", "1a", 0.4696, 0.562, 0.5333], ["O", "1a", 0.4891, 0.3628, 0.1545], ["O", "1a", 0.4911, 0.7858, 0.1557], ["O", "1a", 0.5519, 0.0939, 0.8005], ["O", "1a", 0.5569, 0.6995, 0.7945], ["O", "1a", 0.6403, 0.0342, 0.0708], ["O", "1a", 0.6926, 1.0045, 0.3986], ["O", "1a", 0.6964, 0.3936, 0.3994], ["O", "1a", 0.7347, 0.5231, 0.0625], ["O", "1a", 0.7759, 0.1363, 0.6702], ["O", "1a", 0.7879, 0.5348, 0.6638], ["O", "1a", 0.8018, 0.4079, 0.8187], ["O", "1a", 0.8816, 0.7772, 0.5374], ["O", "1a", 0.8963, 0.8797, 0.7609], ["O", "1a", 0.9068, 0.1592, 0.9102], ["O", "1a", 0.9094, 0.8968, 0.1963], ["O", "1a", 0.9101, 0.2941, 0.2004], ["O", "1a", 0.9254, 0.7499, 0.9043], ["O", "1a", 0.9693, 0.2602, 0.5312]], "relaxed_in": "r²SCAN", "starting_structure": "a guess, made by putting other elements into another crystal's structure, and relaxing or resizing it with learned potentials"}, "ground_state": {"method": "r²SCAN", "program": "our DFT code", "energy_above_hull_meV_per_atom": 1, "magnetic_order": "none"}, "notes_on_the_results": {"notes": ["Charges from +2 to 0 were calculated, in a supercell of 112 atoms whose images lie 10.1 Å apart. There, at one mean-value k-point, away from Γ, VASP relaxed nine defect structures with PBEsol, and then, with r²SCAN, the best at each charge that the defect held. A relaxation stops, often at its first step in the second functional, once it is predicted to gain under 4 meV more in the first or 8 meV in the second, and that gain is counted. One that runs out of steps may have up to 50 meV left. The size correction (after Kumagai and Oba) uses a static permittivity of 44 to 188 by axis. Of three sites it is on the one that is lowest at a charge of +2, by 0.25 and 1.40 eV in PBEsol. Its other charges were started only there, and on another site its levels may differ. Of the 36 sites that O has, only three were calculated.", "As the Fermi level rises through the gap, the defect's charge goes from +2 to 0. (+2/0) lies 2.59 eV above the valence-band top and 0.67 eV below the conduction-band bottom. It takes more than one electron at once, but there the charge +1 lies 0.03 eV higher, so near that a negative U isn't shown. No negative state was found to be stable in the gap.", "Counting from the valence-band top, the study from r²SCAN's energies, in the same gap, has (+2/0) at 2.55 eV.", "At a charge of +2, its 4 nearest Bi (at first 2.24 to 2.58 Å away) move about 0.05 Å outwards. At a charge of 0, its 4 nearest Bi (at first 2.24 to 2.58 Å away) move by up to 0.2 Å inwards.", "No run was made at a negative charge, since the search stops where PBEsol shows no level of the defect's own for more electrons, so such a state isn't ruled out.", "The remaining notes are on the crystal's structure and ground state.", "Without spin–orbit coupling, a wide gap in r²SCAN of an oxide of Bi is typically within about 10% of the measured edge of absorption."]}, "run_times": {"this_property": ["Our DFT code, r²SCAN single point (56 atoms, 12 k-points): 19 s on 16 vCPUs (AMD EPYC).", "Our DFT code, HSE06 single point with band energies (56 atoms, 12 k-points, bands at 2 k-points): 11 min on 32 vCPUs (AMD EPYC).", "Our DFT code, r²SCAN single point with band energies (56 atoms, 32 k-points, bands at 4 k-points): 67 s on 16 vCPUs (Intel Xeon).", "Our DFT code, r²SCAN DFPT Γ-point phonons, permittivity and Born charges with their ground state (56 atoms, 24 k-points, further k-points of its own for the field's response): 92 min on 16 vCPUs (AMD EPYC).", "pydefect, finite-size charge corrections, 15 runs: 2 to 18 s each on 4 vCPUs, summing to 74 s.", "Its runs, timed or not, include those on the perfect crystal, and the semilocal search for the defect's structures."]}}